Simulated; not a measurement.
{"formula": "Cr2ReO6", "space_group": "P4_2/mnm", "property": "lattice thermal conductivity", "of": {"temperature_K": 600}, "method": {"name": "the phonons' Boltzmann equation with three-phonon, four-phonon and isotope scattering but none by spins, and wave-like tunnelling between branches, on forces from r²SCAN+U", "program": "The DFT code, phono3py 4.13 and FourPhonon 1.3, with our own scripts for the force constants", "known_error": "In our test of r²SCAN near 300 K on 44 crystals that are bonded in three dimensions, it lay typically 13% above single crystals' measured values and 50% above polycrystals', and one in ten was off by a factor of 2. None of those was a metal or a magnet, or held hydrogen."}, "notes": ["The conductivity is a mean over directions, for the perfect lattice as it is at 0 K, whether or not that survives to this temperature.", "The force constants were fitted to the forces in 64 randomly displaced supercells, with Born charges found by perturbation theory with PBEsol+U, on the crystal as relaxed in that, with a U of 2.8 eV on Cr and 2.5 eV on Re.", "The forces are those of the ferromagnetic state that was calculated, at 0 K. Heat that the spins carry is left out, and so is their scattering of phonons. That scattering would lower the lattice's part, above all where the spins are disordered. In our test at 300 K, MnF₂, MnO and MnTe, and NiO and Fe₂O₃ with a U, came out at 0.7 to 1.4 times their measured conductivities, but Cr₂O₃ at 3.4 times.", "The strongest bonds set the cubic forces' share, which says little of a loosely held atom.", "The carriers' medians are weighted by the heat that each mode carries, and that of the free path needn't be the product of the other two. These medians follow whichever modes still carry the heat, so more scattering can raise them.", "Branches are counted from the lowest at each wavevector.", "The phonons' mesh has 405 wavevectors, and a listed mode's share of the heat is that of all its equivalent wavevectors together. The modes nearest Γ also stand for the longer waves that the mesh misses, so their shares, and those of the lowest frequencies, depend on the mesh.", "Tunnelling between branches is in the conductivity, and is left out of the shares of the heat and of the medians.", "The crystal is taken as perfectly ordered, and any mixing of its elements on one kind of site, as in a solid solution, would usually lower the conductivity, and greatly if their masses differ widely.", "An element's sites are numbered in the order in which the structure lists them.", "The heat capacity and the diffusivity too are the vibrations' alone.", "Wavevectors q are in the reciprocal axes of the conventional cell.", "The values leave out spin–orbit coupling.", "The remaining notes are on the crystal's structure and ground state.", "The magnetic orders were compared without spin–orbit coupling, which is strong on Re, and can change which is lowest.", "r²SCAN+U can choose the wrong magnetic order, or give one to a crystal that really has none."], "caution": "The crystal's structure or ground state is in some doubt; see the notes after the results.", "values": {"conductivity_W_per_m_K": 16, "conductivity_by_axis_W_per_m_K": {"a": 15, "b": 15, "c": 18}, "isotopically_pure_conductivity_W_per_m_K": 16, "conductivity_in_100_nm_grains_W_per_m_K": 9.1, "conductivity_by_axis_within_one_100_nm_grain_W_per_m_K": {"a": 8.8, "b": 8.8, "c": 9.8}, "frequency_below_which_heat_is_carried_in_100_nm_grains_cm-1": {"50%": 114, "90%": 320}, "percent_of_heat_by_the_lowest_three_branches_in_100_nm_grains": 60, "lattice_thermal_diffusivity_mm2_per_s": 4.4, "isochoric_heat_capacity_MJ_per_m3_K": 3.66, "heat_carriers": {"median_free_path_nm": 62, "median_speed_km_per_s": 3.9, "median_lifetime_ps": 15, "percent_of_heat_capacity_that_carries_half_the_heat": 0.7}, "frequency_below_which_heat_is_carried_cm-1": {"50%": 83, "90%": 244}, "percent_of_heat_by_frequency_cm-1": {"0 to 50": 23, "50 to 100": 37, "100 to 150": 22, "150 to 200": 5, "200 to 250": 3, "250 to 300": 3, "300 to 350": 3, "over 350": 4}, "percent_of_heat_by_branch": {"1": 37, "2": 18, "3": 20, "4": 4, "5": 6, "6": 2, "7 to 54": 13}, "modes_that_carry_the_most_heat": [{"branch": 1, "at": "q = (1/9, 0, 1/5)", "equivalent_wavevectors": 8, "frequency_cm-1": 44, "speed_km_per_s": 3.9, "lifetime_ps": 75, "percent_of_heat": 5.2}, {"branch": 1, "at": "q = (1/9, 0, 0)", "equivalent_wavevectors": 4, "frequency_cm-1": 35, "speed_km_per_s": 4.2, "lifetime_ps": 100, "percent_of_heat": 4.9}, {"branch": 3, "at": "q = (1/9, 0, 1/5)", "equivalent_wavevectors": 8, "frequency_cm-1": 83, "speed_km_per_s": 7.4, "lifetime_ps": 19, "percent_of_heat": 4.5}, {"branch": 3, "at": "q = (1/9, 0, 0)", "equivalent_wavevectors": 4, "frequency_cm-1": 54, "speed_km_per_s": 6.4, "lifetime_ps": 37, "percent_of_heat": 4.2}, {"branch": 3, "at": "q = (0, 0, 1/5)", "equivalent_wavevectors": 2, "frequency_cm-1": 62, "speed_km_per_s": 8.2, "lifetime_ps": 50, "percent_of_heat": 4.0}, {"branch": 1, "at": "q = (1/9, 1/9, 1/5)", "equivalent_wavevectors": 8, "frequency_cm-1": 45, "speed_km_per_s": 3.6, "lifetime_ps": 55, "percent_of_heat": 2.8}, {"branch": 2, "at": "q = (0, 0, 1/5)", "equivalent_wavevectors": 2, "frequency_cm-1": 32, "speed_km_per_s": 4.3, "lifetime_ps": 110, "percent_of_heat": 2.4}, {"branch": 1, "at": "q = (0, 0, 1/5)", "equivalent_wavevectors": 2, "frequency_cm-1": 32, "speed_km_per_s": 4.3, "lifetime_ps": 110, "percent_of_heat": 2.4}], "heat_capacity_weighted_anharmonic_linewidth_percent_of_frequency": 1.5, "cubic_forces_at_classical_thermal_displacements_percent_of_harmonic": 19, "four_phonon_percent_of_heat_carrying_phonons_scattering": 4, "tunnelling_percent_of_conductivity": 3}, "structure": {"cell": {"a": 4.526, "c": 9.027}, "sites": [["Cr", "4e", 0, 0, 0.3339], ["Re", "2a", 0, 0, 0], ["O", "4f", 0.2964, 0.2964, 0], ["O", "8j", 0.3071, 0.3071, 0.3365]], "relaxed_in": "r²SCAN+U (U = 1 eV on Cr)", "starting_structure": "a measured one from the Crystallography Open Database"}, "ground_state": {"method": "r²SCAN+U", "program": "dft", "energy_above_hull_meV_per_atom": 11, "magnetic_order": "ferromagnetic"}, "notes_on_the_results": {"notes": ["The conductivity would be 4% higher without four-phonon scattering, and unchanged in the relaxation-time approximation.", "Our own correction for the longest sound waves, which phono3py's mesh samples poorly, gives 15% of the conductivity.", "The grains' walls are taken to scatter every phonon. The conductivity in grains includes 0.47 W/(m K) of tunnelling, which was calculated again with the walls' scattering added to the modes' widths. The values by axis within one grain include tunnelling.", "By the fitted force constants, the lowest optical mode at Γ is 119 cm⁻¹, moving the atoms mostly perpendicular to c, with 80% of its kinetic energy on Re and 11% on Cr; and the lowest mode of the waves that double the cell, at Z, is 76 cm⁻¹, moving the atoms mostly perpendicular to c, with 55% of its kinetic energy on Re, 24% on Cr and 20% on O (13% on O2). A mode can be low because its atoms are heavy, so these shares needn't show which atom is held most loosely.", "A separate calculation of its harmonic spectrum, by frozen waves, found no imaginary mode at its own wavevectors.", "The remaining notes are on the crystal's structure and ground state.", "The gap depends on the magnetic order: on the k-points of the final runs in r²SCAN+U, an order with opposed spins at +6.5 meV per Cr or Re atom has a gap about 0.4 eV wider than the given order's.", "The crystal has moments on Re, which has no U, and in our tests on such compounds the gap in r²SCAN+U was typically a third of HSE06's."]}, "run_times": {"this_property": ["Drawing of randomly displaced supercells: 3 s on 4 vCPUs (AMD EPYC).", "r²SCAN+U single point, 70 runs (spin-polarised): from 61 s (54 atoms, 36 k-points) to 7.5 min (90 atoms, 4×4×4 k-mesh) on 16 vCPUs (AMD EPYC), summing to 2.9 h.", "PBEsol+U single point, 12 runs (18 atoms, spin-polarised): from 8 s (75 k-points) to 24 s (256 k-points) on 4 vCPUs (AMD EPYC), summing to 2.3 min.", "PBEsol+U search for the lowest filling of the orbitals, 2 runs (18 atoms, 18 k-points, spin-polarised, light settings): 6 to 34 s each on 4 vCPUs (AMD EPYC).", "PBEsol+U relaxation (18 atoms, 100 k-points, spin-polarised, 5 steps): 12 s on 16 vCPUs (AMD EPYC).", "PBEsol+U single point with band energies (18 atoms, 192 k-points, bands at 74 k-points, spin-polarised): 14 s on 16 vCPUs (AMD EPYC).", "PBEsol+U single point with band energies, 3 runs (18 atoms, 192 k-points, spin-polarised): from 18 s (bands at 5 k-points) to 23 s (bands at 11 k-points) on 4 vCPUs (AMD EPYC), summing to 62 s.", "PBEsol+U DFPT permittivity and Born charges with their ground state (18 atoms, 192 k-points, further k-points of its own for the field's response, spin-polarised): 75 s on 16 vCPUs (AMD EPYC).", "phono3py and FourPhonon, phonon Boltzmann transport with three-phonon scattering and randomly sampled four-phonon processes, after a fit of force constants to given forces (18 atoms, 405 three-phonon q-points): 2.2 min on 16 vCPUs (AMD EPYC).", "Together these used 48 vCPU-hours."]}}